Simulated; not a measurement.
{"property": "formation energy and charge levels of a defect in a 2D semiconductor or insulator", "host": "monolayer WS₂ (2H) under 4% biaxial tension", "formula": "WS2", "defect": "a vacancy on a site of W", "symbol": "v_W", "series": ["Atoms on a site of W, in monolayer WS₂ under 4% biaxial tension, with what is put in changing", "v_W in monolayer WS₂, with the biaxial strain changing"], "method": "Plane-wave PAW DFT in our DFT code, on a free-standing monolayer that repeats only in its plane, with no symmetry and no vibrations. r²SCAN+rVV10 made 95 rough relaxations in a cell of 48 sites at one k-point, from different sites, remade bonds, random moves and net spins, and from the lowest neutral shapes among 120 relaxations in the learned potential PET-MAD and in another. r²SCAN+rVV10 relaxed the lowest few at each charge in the main cell of 108 sites at Γ, and HSE06, which has no dispersion here, relaxed the lowest few of those, and each charge's shape at the next. r²SCAN+rVV10 also tried HSE06's lowest. rev-vdW-DF2 relaxed only r²SCAN+rVV10's lowest, or failing that HSE06's. Each of these three functionals has its own lattice, which is strained and held. Forces were brought under 0.025 eV/Å. The charges from −2 to +2 were tried. The screened hybrid is a single point on HSE06's structure. It is r²SCAN with a share of exact exchange that follows the sheet's calculated screening, from 6% at short range to 100% at long range. Spin–orbit coupling is only in the values that name it, which are single points with any moment along the normal. Each listed charge's lowest state in the main cell was tested by our DFT code's search for lower electronic states. A charged cell is corrected to a lone defect by our own form of the dielectric-slab correction (after Komsa and others, Phys. Rev. X 4, 031044), with r²SCAN+rVV10's static polarisabilities and the far atoms' potentials.", "lab_check_and_known_error": "This kind missed its lab check for levels, sites and ionisation energies, and passed it for the type of doping. The levels were measured by tunnelling in Mo and W dichalcogenides on substrates, while these sheets are free, and are themselves uncertain by 0.1 to 0.35 eV. With spin–orbit shifts added, HSE06's one-electron levels missed 21 measured depths by 0.30 eV on average (14% of the gap, against a mark of 10%), mostly by being shallower, and ordered 87% of clearly different pairs rightly. Its charge transition levels missed 12 by 0.29 eV (15%), the screened hybrid's by 0.27 (14%), and both ordered only 55% rightly. HSE06 had the measured type of doping in 24 of 26 cases, and the site, shape or spin in 10 of 14, some of them measured on thicker crystals, and two hosts' ionisation energies missed by 3% on average. Before doubtful measurements were set aside those were 25 of 29, 10 of 15 and, for three hosts, 6%. No formation energy was checked against a measurement. In r²SCAN+rVV10, and mostly in Mo and W dichalcogenides, a cell about twice as large moved formation energies and levels by 0.02 eV on average (under 1% of the mean energy or gap), though a shallow carrier's can move by 0.2. In that functional VASP repeated 49 formation energies to 0.02 eV on average (0.7% of their mean size), and 99 levels to under 0.01 eV (0.3% of the gap). In 59 cases from across this kind, a search with three times the starts found an HSE06 state that was over 0.1 eV lower (4% of a typical gap) at 10 of 195 charges, by up to 0.85 eV, though at none in a Mo or W dichalcogenide.", "definitions": "A defect counts as named while its guests stay near their sites and no other atom leaves its own by most of a bond. Other defects of the same atoms, such as swaps, weren't searched in full. Charge transition levels are thermodynamic, between the lowest shapes and spins found at each charge, and include the weakly screened energy of charging a sheet in vacuum. Of the band gaps, only the screened hybrid's and G₀W₀'s have that energy too, so a level just beyond another method's edge (a negative depth) can be inside a free sheet's gap. The screened hybrid's depths can be a few tenths of an eV too large, as its gap is mostly wider than G₀W₀'s and lacks spin–orbit coupling. A substrate or a dielectric would narrow the gap, and make donors and acceptors shallower. A carrier spreads over the cell if its mean weight on the outer half of the atoms is over 60% of that on all. A charge that is only such a carrier isn't counted, and a method that doesn't hold a charge has no value for its levels. A defect that is positive at mid-gap acts as a donor, and one that is negative as an acceptor, while a neutral one may still be a deep trap. There two charges are given where a level lies within 0.1 eV, and a neutral defect's spread carrier counts as given up. The screening length is 2π times the in-plane polarisability. One-electron levels are Kohn–Sham eigenvalues above that method's valence band, aligned by the far atoms with no charge correction. They're among the ten bands on either side of the last filled one, less those that spread over the cell. Without spin or spin–orbit coupling each holds two electrons. HSE06's solid reservoirs have r²SCAN+rVV10's cells, which are scaled to its own minimum unless they hold layers, chains or molecules. In a limit that is rich in one of the host's elements, the monolayer sets the other's, and no further compound is considered. A method in which the monolayer is unstable against its elements has no such limits. Heights count from the bent sheet, and nearest atoms are in Å from the defect's middle, with z along the normal. Moments are Hirshfeld's. A small v is a vacancy.", "notes": ["At the charge +2, r²SCAN+rVV10 didn't hold a further hole at the defect.", "In r²SCAN+rVV10 the level to the charge +1 lies well inside the valence band, and isn't listed."], "host_values": {"lattice_constants_Å": {"HSE06": [3.285], "r²SCAN+rVV10": [3.297], "rev-vdW-DF2": [3.3]}, "bonds_in_HSE06_Å": {"W–S": [2.43]}, "band_gap_eV": {"HSE06": 1.38, "screened hybrid": 1.91, "r²SCAN+rVV10": 1.02, "rev-vdW-DF2": 1.01, "r²SCAN+rVV10 with spin–orbit coupling": 0.99}, "valence_band_from_the_vacuum_eV": {"HSE06": -5.89, "screened hybrid": -6.17, "r²SCAN+rVV10": -5.69, "rev-vdW-DF2": -5.74, "r²SCAN+rVV10 with spin–orbit coupling": -5.67}, "static_screening_length_in_r²SCAN+rVV10_Å": 41.2, "formation_energy_eV_per_formula_unit": {"HSE06": -2.58, "r²SCAN+rVV10": -2.39, "rev-vdW-DF2": -2.34}}, "formation_energy_when_neutral_eV": {"from bcc W": {"HSE06": 6.42, "r²SCAN+rVV10": 5.91, "rev-vdW-DF2": 5.74}, "W-rich": {"HSE06": 6.42, "r²SCAN+rVV10": 5.91, "rev-vdW-DF2": 5.74}, "S-rich": {"HSE06": 3.83, "r²SCAN+rVV10": 3.52, "rev-vdW-DF2": 3.39}}, "charge_with_the_Fermi_level_at_mid_gap": {"HSE06": "0", "screened hybrid": "0", "r²SCAN+rVV10": "0 or -1", "rev-vdW-DF2": "0"}, "charges_stable_within_the_gap": {"HSE06": [0, -1], "screened hybrid": [0, -1]}, "charge_transition_levels": [{"transition": "(0/-1)", "from_the_vacuum_eV": {"HSE06": -5.08, "screened hybrid": -5.1, "r²SCAN+rVV10": -5.09, "rev-vdW-DF2": -5.1, "r²SCAN+rVV10 with spin–orbit coupling": -5.09}, "above_the_valence_band_eV": {"HSE06": 0.8, "screened hybrid": 1.07, "r²SCAN+rVV10": 0.6, "rev-vdW-DF2": 0.64, "r²SCAN+rVV10 with spin–orbit coupling": 0.58}, "below_the_conduction_band_eV": {"HSE06": 0.57, "screened hybrid": 0.84, "r²SCAN+rVV10": 0.42, "rev-vdW-DF2": 0.37, "r²SCAN+rVV10 with spin–orbit coupling": 0.4}}, {"transition": "(-1/-2)", "from_the_vacuum_eV": {"HSE06": -4.2, "screened hybrid": -4.21, "r²SCAN+rVV10": -4.21, "rev-vdW-DF2": -4.21, "r²SCAN+rVV10 with spin–orbit coupling": -4.17}, "above_the_valence_band_eV": {"HSE06": 1.69, "screened hybrid": 1.96, "r²SCAN+rVV10": 1.48, "rev-vdW-DF2": 1.53, "r²SCAN+rVV10 with spin–orbit coupling": 1.5}, "below_the_conduction_band_eV": {"HSE06": -0.31, "screened hybrid": -0.05, "r²SCAN+rVV10": -0.46, "rev-vdW-DF2": -0.52, "r²SCAN+rVV10 with spin–orbit coupling": -0.52}}], "agreement_of_the_methods": "HSE06, r²SCAN+rVV10 and rev-vdW-DF2 agree on the sign of the formation energy from the elements, and span 0.68 eV, or 11% of the largest. HSE06, screened hybrid, r²SCAN+rVV10 and rev-vdW-DF2 agree on its charge at mid-gap, though a level lies close to there. From the vacuum, the 4 functionals' (0/-1) levels span 0.02 eV, or 1% of HSE06's gap. From the vacuum, the 4 functionals' (-1/-2) levels span 0.01 eV, or 1% of HSE06's gap.", "states": [{"charge": 0, "method": "HSE06", "net_spin_μB": 0, "structure": "A site of W is empty, and around it S–S is 3.08 (×3) and 3.72 (×6) Å, against 3.03 and 3.29 Å in the perfect sheet.", "one_electron_levels_in_the_gap_eV": {"HSE06": ["0.72 (×2): empty, 63% on W, 37% on S"], "r²SCAN+rVV10 with spin–orbit coupling": ["0.25 (×2): empty", "0.41 (×2): empty", "0.91 (×2): empty"]}, "nearest_atoms": ["S -1.84 -1.11 -1.53", "S 1.88 -1.04 -1.54", "S -0.04 2.15 -1.54", "S 0.04 2.15 1.54", "S 1.84 -1.11 1.54", "S -1.88 -1.04 1.55", "W 1.78 -2.87 0.04", "W -1.59 2.98 -0.03", "W 3.38 -0.11 -0.03", "W 1.59 2.98 0.03", "W -3.38 -0.11 0.04", "W -1.79 -2.87 -0.03"], "next_states_found": [{"higher_by_eV": {"HSE06": 0.33}, "net_spin_μB": 2, "structure": "A site of W is empty, and around it S–S is 2.73, 3.07, 3.10, 3.56 (×2), 3.61 (×2) and 3.76 (×2) Å, against 3.03 and 3.29 Å in the perfect sheet."}]}, {"charge": -1, "method": "HSE06", "net_spin_μB": 1, "structure": "A site of W is empty, and around it S–S is 3.06 (×2), 3.10, 3.68 (×2) and 3.74 (×4) Å, against 3.03 and 3.29 Å in the perfect sheet.", "largest_moments_μB": ["W 0.30", "W 0.30", "W 0.17", "W 0.16"], "one_electron_levels_in_the_gap_eV": {"HSE06": ["0.22: up, filled, 65% on W, 35% on S", "0.83: up, empty, 64% on W, 36% on S", "1.36: up, empty, 71% on W, 29% on S", "0.93: down, empty, 65% on W, 35% on S", "1.07: down, empty, 66% on W, 34% on S"], "r²SCAN+rVV10 with spin–orbit coupling": ["0.19: filled", "0.48: empty", "0.51: empty", "0.66: empty", "0.96: empty"]}, "charge_correction_eV": 0.76, "nearest_atoms": ["S 1.84 -1.07 -1.53", "S 0.00 2.12 1.53", "S 0.00 2.12 -1.53", "S 1.84 -1.07 1.53", "S -1.90 -1.09 -1.55", "S -1.90 -1.10 1.56", "W -1.56 2.97 0.00", "W 1.79 -2.84 0.00", "W 3.37 -0.06 0.00", "W 1.63 2.95 0.00", "W -3.39 -0.12 0.00", "W -1.80 -2.87 0.01"], "next_states_found": [{"higher_by_eV": {"HSE06": 0.29}, "net_spin_μB": 3, "structure": "A site of W is empty, and around it S–S is 2.72, 3.06 (×2), 3.54 (×4) and 3.74 (×2) Å, against 3.03 and 3.29 Å in the perfect sheet."}, {"higher_by_eV": {"HSE06": 0.34}, "net_spin_μB": 1, "structure": "A site of W is empty, and around it S–S is 2.72, 3.06 (×2), 3.58 (×4) and 3.74 (×2) Å, against 3.03 and 3.29 Å in the perfect sheet. Its moments are opposed (a broken-symmetry state), so this isn't a true gap between multiplets."}]}, {"charge": -2, "method": "HSE06", "net_spin_μB": 2, "structure": "A site of W is empty, and around it S–S is 3.06 (×3) and 3.71 (×6) Å, against 3.03 and 3.29 Å in the perfect sheet.", "largest_moments_μB": ["W 0.29", "W 0.29", "W 0.29", "W 0.29", "W 0.29", "W 0.29"], "one_electron_levels_in_the_gap_eV": {"HSE06": ["0.43 (×2): up, filled, 64% on W, 36% on S", "1.36: up, empty, 69% on W, 31% on S", "1.32 (×2): down, empty, 66% on W, 34% on S"], "r²SCAN+rVV10 with spin–orbit coupling": ["0.02 (×4): filled", "0.29: filled", "0.47: filled", "0.79: empty", "0.92: empty"]}, "charge_correction_eV": 2.98, "nearest_atoms": ["S 1.85 -1.07 1.53", "S 0.00 2.14 -1.53", "S 1.85 -1.07 -1.53", "S -1.85 -1.07 1.53", "S -1.86 -1.07 -1.53", "S 0.00 2.14 1.53", "W 1.78 -2.87 0.00", "W 3.37 -0.11 0.00", "W -1.59 2.97 0.00", "W 1.59 2.97 0.00", "W -3.37 -0.11 0.00", "W -1.78 -2.87 0.00"], "next_states_found": [{"higher_by_eV": {"HSE06": 0.06}, "net_spin_μB": 0, "structure": "A site of W is empty, and around it S–S is 3.06 (×3) and 3.70 (×6) Å, against 3.03 and 3.29 Å in the perfect sheet. Its moments are opposed (a broken-symmetry state), so this isn't a true gap between multiplets."}]}], "lowest_neutral_shapes_of_the_search": [{"method": "r²SCAN+rVV10, roughly, in the small cell", "above_the_lowest_eV": 0.0, "net_spin_μB": 0, "structure": "A site of W is empty, and around it S–S is 3.08 (×3) and 3.61 (×6) Å, against 3.04 and 3.30 Å in the perfect sheet."}, {"method": "r²SCAN+rVV10, roughly, in the small cell", "above_the_lowest_eV": 0.27, "net_spin_μB": 2, "structure": "A site of W is empty, and around it S–S is 2.08, 3.08 (×2), 3.29 (×3), 3.30 and 3.70 (×2) Å, against 3.04 and 3.30 Å in the perfect sheet. Of the host's atoms, these have drawn together: S–S from 3.04 to 2.08 Å."}, {"method": "r²SCAN+rVV10, roughly, in the small cell", "above_the_lowest_eV": 0.32, "net_spin_μB": 0, "structure": "One S lies 1.07 Å inwards and 0.59 Å sideways from a site of S, with 1 S at 2.04 Å and 2 W at 2.46 Å. A site of W is empty, and around it S–S is 3.05, 3.07, 3.42 (×2), 3.59 and 3.71 Å, against 3.04 and 3.30 Å in the perfect sheet. Those two sites are 2.43 Å apart."}, {"method": "r²SCAN+rVV10, roughly, in the small cell", "above_the_lowest_eV": 0.68, "net_spin_μB": 0, "structure": "A site of W is empty, and around it S–S is 2.07 (×2), 3.02 (×3) and 3.35 (×4) Å, against 3.04 and 3.30 Å in the perfect sheet. Of the host's atoms, these have drawn together: S–S from 3.04 to 2.07 Å (×2)."}], "run_times": ["r²SCAN+rVV10 single point in our DFT code (48 atoms): 14 s on 4 vCPUs (AMD EPYC).", "r²SCAN+rVV10 rough relaxations of the search, up to eight in turn, in our DFT code, 23 runs (47 atoms): 20 to 1,185 s each on 4 vCPUs (AMD EPYC, Intel Xeon).", "relaxations with a learned potential, and not DFT (47 atoms): 12 s on one shared H100.", "relaxations with the learned potential PET-MAD, and not DFT (47 atoms): 59 s on 16 vCPUs (Intel Xeon).", "r²SCAN+rVV10 single point in our DFT code, 5 runs (107 to 108 atoms): 31 to 167 s each on 16 vCPUs (AMD EPYC, Intel Xeon).", "r²SCAN+rVV10 relaxation in our DFT code, 19 runs (107 atoms): 82 to 851 s each on 16 vCPUs (AMD EPYC, Intel Xeon, Intel Xeon 6975P-C, Intel Xeon Platinum 8488C).", "HSE06 single point in our DFT code (108 atoms): 100 s on 16 vCPUs (AMD EPYC).", "HSE06 relaxation in our DFT code, 8 runs (107 atoms): 176 to 1,069 s each on 16 vCPUs (AMD EPYC, AMD EPYC 9755, Intel Xeon, Intel Xeon 6975P-C).", "HSE06 search for a lower electronic state in our DFT code, 3 runs (107 atoms): 615 to 1,432 s each on 32 vCPUs (AMD EPYC, AMD EPYC 9755).", "r²SCAN+rVV10 search for a lower electronic state in our DFT code, 4 runs (107 atoms): 155 to 733 s each on 16 vCPUs (AMD EPYC, Intel Xeon).", "screened hybrid single point in our DFT code (108 atoms): 735 s on 16 vCPUs (AMD EPYC).", "screened hybrid single point with a search for a lower electronic state in our DFT code, 3 runs (107 atoms): 38 to 87 s each on one H100.", "rev-vdW-DF2 single point in our DFT code (108 atoms): 43 s on 16 vCPUs (Intel Xeon).", "rev-vdW-DF2 relaxation with a search for a lower electronic state in our DFT code, 3 runs (107 atoms): 122 to 161 s each on 16 vCPUs (AMD EPYC, Intel Xeon).", "r²SCAN+rVV10 spin–orbit single point in our DFT code (108 atoms): 14 s on one H100.", "r²SCAN+rVV10 spin–orbit single point with a search for a lower electronic state in our DFT code, 3 runs (107 atoms): 23 to 122 s each on one H100."]}